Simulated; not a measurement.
{"material": "Ca3Ir4Si4", "space_group": "I-43m (217)", "method": "Plane-wave PAW DFT in our DFT code, on a perfect, fully ordered crystal, which may really be disordered, or stable only at another pressure or temperature. The main method, r²SCAN, relaxed it at 0 K within its space group, and searched its primitive cell for a lower electronic or magnetic state. Its Fermi surface is in r²SCAN, PBEsol, LAK (the meta-GGA of Lebeda, Aschebrock and Kümmel), HSE06 and r²SCAN with spin–orbit coupling, all from that structure and any moments, with no further search. Spin–orbit coupling is left out unless it's named. The interpolated bands were cut into sheets at a row of energies, for a thermal mean at 295 K, and Chambers's formula was summed over the electrons' semiclassical orbits on them, without magnetic breakdown. Except in any section on phonons, the scattering isn't calculated. Every state is assumed to have either the same mean free path λ or the same relaxation time, whose size then cancels from the weak-field Hall coefficient. In r²SCAN with spin–orbit coupling the sheets are the program's coarser ones, since the run with the usual ones failed. The Hall tensors for assumed scattering in r²SCAN, PBEsol, LAK, HSE06 and r²SCAN with spin–orbit coupling, at 295 K, and any bands' parts of them, come instead from further runs, in which our own code summed the weak-field limit of Chambers's formula over the sheets' triangles, with no orbits. Those sheets were cut at the usual accuracy. In r²SCAN, PBEsol, LAK, HSE06 and r²SCAN with spin–orbit coupling that sum took a denser row of energies, since its terms change sharply with energy.", "definitions": "The Hall tensor R is that of E = (R B) × J, and is negative for electrons. Its mean is a third of its trace. The Hall density is 1/|eR|, from that mean, and counts the carriers only for a single round pocket. ρλ is the resistivity times an equal path, and its mean is that of the mean conductivity. The Hall mobility is the size of the mean R over the mean resistivity, so in an anisotropic metal it mixes directions. It's left out where the anisotropy is extreme, or puts it above the mobility for every choice of axes. The ballistic conductance is per area of the named plane. x lies along a, y in the plane of a and b, and z at right angles to both.", "tests": "Our tests, as shares of a Hall tensor's largest component (or of 0.5e-10 m³/C, if that is more), for assumed scattering: in the main method, finer meshes and sheets moved about 4,000 metals' tensors at 0 K by a median 0.3%, about one in 100 by over 10%, and the worst by 56%. Our own sum over the triangles stands in for the orbits where the usual sheets failed, where ρλ differs over tenfold between directions, or where the tensors at 0 and 295 K lie very far apart. In PBEsol, VASP with BoltzTraP2 repeated 131 cells of up to 8 atoms within a median 2.5% for equal paths and 5% for equal times, though a tenth were over about 20% off, and the worst 73%. The finer settings moved the mean transverse magnetoresistance at 100 T nm by a median 0.3% of itself and up to 20%, where it's over 0.001%. HSE06's k-mesh is twice as coarse as the others', and neither it nor the phonons' meshes were tested.", "lab_check": "Our Hall coefficients missed their lab check, which was fixed beforehand for equal paths. In 15 nonmagnetic compounds at room temperature, two of them silicides and none an aluminide, the main method's differed from the measured ones by a median 59%, with one sign wrong, and 5 of 14 elements' signs were wrong too. For equal times the compounds' differed by 57%, with no sign wrong. With the phonons' own scattering they differed by 39%, with no sign wrong, in the 14 that gave a value. Most of the measurements are of films or were read off figures, and three doubtful ones were left out. Other studies of three of our worst misses, which we looked for only afterwards, differ from those used by up to tenfold and lie nearer to ours, so these figures may overstate our errors up to twofold.", "doubts": ["Some of these results are doubtful; see the notes after them."], "with_the_phonons'_scattering": "Its phonons weren't calculated, so its stability is unchecked too.", "Hall_coefficient_at_295_K_for_assumed_scattering_1e-10_m3_C": {"r²SCAN": {"equal_mean_free_paths": -1.37, "equal_relaxation_times": -21.7}, "PBEsol": {"equal_mean_free_paths": -1.55, "equal_relaxation_times": -22.7}, "LAK": {"equal_mean_free_paths": -1.16, "equal_relaxation_times": -21.4}, "HSE06": {"equal_mean_free_paths": 0.177, "equal_relaxation_times": -19.0}, "r²SCAN with spin–orbit coupling": {"equal_mean_free_paths": 0.483, "equal_relaxation_times": -17.1}}, "its_mean_for_equal_paths": {"sign": "The methods disagree on its sign.", "range_across_methods_1e-10_m3_C": 2.03, "as_percent_of_their_mean_size": 210.0, "equal_times_give_the_opposite_sign_in": ["HSE06", "r²SCAN with spin–orbit coupling"]}, "from_that_mean": {"r²SCAN": {"sign": "as of electrons", "Hall_density_1e22_per_cm3": 4.56, "Hall_density_per_atom": 0.848, "Hall_mobility_for_each_nm_of_path_cm2_V_s": 0.41}, "PBEsol": {"sign": "as of electrons", "Hall_density_1e22_per_cm3": 4.02, "Hall_density_per_atom": 0.747, "Hall_mobility_for_each_nm_of_path_cm2_V_s": 0.462}, "LAK": {"sign": "as of electrons", "Hall_density_1e22_per_cm3": 5.4, "Hall_density_per_atom": 1.0, "Hall_mobility_for_each_nm_of_path_cm2_V_s": 0.349}}, "by_band_in_r²SCAN_for_equal_paths": {"about": "The bands near the Fermi level, upwards in energy, but for those with next to no part. Two that a screw axis sticks together on a face of the zone count as one.", "bands": [{"percent_of_the_conductivity": 0.2, "part_of_the_mean_Hall_coefficient_1e-10_m3_C": 0.46}, {"percent_of_the_conductivity": 56.1, "part_of_the_mean_Hall_coefficient_1e-10_m3_C": 9.92}, {"percent_of_the_conductivity": 43.6, "part_of_the_mean_Hall_coefficient_1e-10_m3_C": -11.7}]}, "magnetoresistance": {"about": "The rise of the resistivity in a field, in % and to no finer than 0.001, for equal paths. It depends only on the field times the path. A mean is over fields and currents along x, y and z. These values have no lab check.", "transverse_mean": {"r²SCAN": {"100 T nm": 2.4, "1000 T nm": 63.0}, "PBEsol": {"100 T nm": 2.4, "1000 T nm": 64.0}, "LAK": {"100 T nm": 2.5, "1000 T nm": 63.0}, "HSE06": {"100 T nm": 2.2, "1000 T nm": 63.0}, "r²SCAN with spin–orbit coupling": {"100 T nm": 2.8, "1000 T nm": 62.0}}, "longitudinal_mean": {"r²SCAN": {"100 T nm": 1.6, "1000 T nm": 32.0}, "PBEsol": {"100 T nm": 1.5, "1000 T nm": 32.0}, "LAK": {"100 T nm": 1.7, "1000 T nm": 33.0}, "HSE06": {"100 T nm": 1.5, "1000 T nm": 28.0}, "r²SCAN with spin–orbit coupling": {"100 T nm": 1.7, "1000 T nm": 28.0}}}, "Fermi_surface": {"r²SCAN": {"rho_lambda_1e-16_ohm_m2": 33.3, "mean_speed_1e5_m_s": 3.26, "ballistic_conductance_1e15_S_m2": {"(001)": 0.217, "(110)": 0.223, "(111)": 0.23}}, "PBEsol": {"rho_lambda_1e-16_ohm_m2": 33.6, "mean_speed_1e5_m_s": 3.08, "ballistic_conductance_1e15_S_m2": {"(001)": 0.216, "(110)": 0.221, "(111)": 0.228}}, "LAK": {"rho_lambda_1e-16_ohm_m2": 33.2, "mean_speed_1e5_m_s": 3.27, "ballistic_conductance_1e15_S_m2": {"(001)": 0.219, "(110)": 0.225, "(111)": 0.231}}, "HSE06": {"rho_lambda_1e-16_ohm_m2": 30.9, "mean_speed_1e5_m_s": 3.5, "ballistic_conductance_1e15_S_m2": {"(001)": 0.233, "(110)": 0.242, "(111)": 0.247}}, "r²SCAN with spin–orbit coupling": {"rho_lambda_1e-16_ohm_m2": 35.5, "mean_speed_1e5_m_s": 2.91, "ballistic_conductance_1e15_S_m2": {"(001)": 0.205, "(110)": 0.212, "(111)": 0.214}}}, "at_0_K": {"Hall_coefficient_1e-10_m3_C": {"r²SCAN": {"equal_mean_free_paths": 6.57, "equal_relaxation_times": -22.2}}, "largest_change_of_a_component_with_finer_meshes_and_sheets_in_r²SCAN": {"equal_mean_free_paths": {"1e-10_m3_C": 0.023, "percent_of_the_largest_component": 0.4}, "equal_relaxation_times": {"1e-10_m3_C": 0.025, "percent_of_the_largest_component": 0.1}}}, "copper_calculated_likewise": {"Hall_coefficient_at_295_K_1e-10_m3_C": {"with_the_phonons'_scattering": {"r²SCAN": -0.399, "PBEsol": -0.389, "RPBE": -0.477}, "equal_mean_free_paths": {"r²SCAN": -0.357, "PBEsol": -0.358, "LAK": -0.35, "HSE06": -0.375}, "equal_relaxation_times": {"r²SCAN": -0.452, "PBEsol": -0.453, "LAK": -0.444, "HSE06": -0.472}}, "transverse_magnetoresistance_at_100_T_nm_percent": {"r²SCAN": 0.027, "PBEsol": 0.027, "LAK": 0.027, "HSE06": 0.028}}, "structure_in_r²SCAN": {"conventional_cell": {"lengths_A": [7.422, 7.422, 7.422], "angles_deg": [90.0, 90.0, 90.0]}, "primitive_vectors_A": [[-3.711, 3.711, 3.711], [3.711, -3.711, 3.711], [3.711, 3.711, -3.711]], "fractional_sites": [["Ca", 0.0, 0.5, 0.5], ["Ca", 0.5, 0.0, 0.5], ["Ca", 0.5, 0.5, 0.0], ["Ir", 0.2777, 0.2777, 0.2777], ["Ir", 0.0, 0.0, 0.7223], ["Ir", 0.0, 0.7223, 0.0], ["Ir", 0.7223, 0.0, 0.0], ["Si", 0.6331, 0.6331, 0.6331], ["Si", 0.0, 0.0, 0.3669], ["Si", 0.0, 0.3669, 0.0], ["Si", 0.3669, 0.0, 0.0]]}, "notes_on_the_results": {"doubts": ["In HSE06 the program warned of a possible lower state, with a gap or unpaired spins, though true metals can get that warning too. None was searched for.", "In r²SCAN its bands' parts of the mean Hall coefficient for equal paths nearly cancel, so unequal scattering could change even its sign."]}, "run_times": ["r²SCAN relaxation of the crystal, with a search for lower electronic states, in our DFT code (11 atoms): 161 s on 32 vCPUs (AMD EPYC 9755).", "r²SCAN Fermi sheets at 295 K, with their orbits in a magnetic field, in our DFT code (11 atoms): 208 s on 16 vCPUs (Intel Xeon).", "r²SCAN Fermi sheets at 0 K, with their orbits in a magnetic field, in our DFT code, 2 runs (11 atoms): 55 to 95 s each on 16 vCPUs (Intel Xeon).", "PBEsol Fermi sheets at 295 K, with their orbits in a magnetic field, in our DFT code (11 atoms): 126 s on 16 vCPUs (Intel Xeon).", "LAK Fermi sheets at 295 K, with their orbits in a magnetic field, in our DFT code (11 atoms): 196 s on 16 vCPUs (Intel Xeon).", "HSE06 Fermi sheets at 295 K, with their orbits in a magnetic field, in our DFT code (11 atoms): 169 s on 16 vCPUs (Intel Xeon).", "r²SCAN with spin–orbit coupling Fermi sheets at 295 K, with their orbits in a magnetic field, in our DFT code, in which at least one calculation stopped for want of memory: 227 s on 16 vCPUs (Intel Xeon).", "r²SCAN with spin–orbit coupling Fermi sheets at 295 K, with their orbits in a magnetic field, in our DFT code (11 atoms): 172 s on 16 vCPUs (Intel Xeon).", "r²SCAN Fermi sheets at 295 K, for the sum over their triangles, in our DFT code, 2 runs (11 atoms): 223 to 275 s each on 16 vCPUs (AMD EPYC, Intel Xeon).", "PBEsol Fermi sheets at 295 K, for the sum over their triangles, in our DFT code, 2 runs (11 atoms): 59 to 212 s each on 16 vCPUs (AMD EPYC, Intel Xeon).", "LAK Fermi sheets at 295 K, for the sum over their triangles, in our DFT code, 2 runs (11 atoms): 134 to 803 s each on 16 vCPUs (Intel Xeon).", "HSE06 Fermi sheets at 295 K, for the sum over their triangles, in our DFT code, 2 runs (11 atoms): 169 to 513 s each on 16 vCPUs (AMD EPYC).", "r²SCAN with spin–orbit coupling Fermi sheets at 295 K, for the sum over their triangles, in our DFT code, 2 runs (11 atoms): 290 to 1,148 s each on 16 vCPUs (AMD EPYC)."]}